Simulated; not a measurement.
{"formula": "PuGa3", "space_group": "R-3m", "property": "orbital make-up of the electronic states", "method": {"name": "r²SCAN, with Löwdin's projections of the states", "program": "our DFT code", "known_error": "In our tests on 61 crystals, our DFT code and VASP agreed within 0.05 eV on a centre and 1 point on a share nine times in ten, but another choice of orbitals often changes a share by 10 to 60% of itself, and typically moves a centre by 0.1 eV, or by 0.3 for an early metal's d and 0.7 for a metal's p."}, "notes": ["Our DFT code projects the states on free atoms' orbitals, made orthogonal by Löwdin's method, and our own script averages over energy, so counts and shares are approximate.", "A shell's centre is the mean energy of the middle 80% of its filled states, over all its element's atoms, and its marks are the means around their 10% and 90% points. Its count includes its share of the bonds, so a formally empty shell has one too.", "Energies are from the Fermi level, and states are counted down to −12 eV, or −17 for Pu 6d, Ga 4s and Ga 4p. A shell may have gaps between its marks, so its centre is a mean and needn't be a level. Weight in a distant band can pull a mark far out, and the centre too.", "In reality the 5f states of Pu are much changed by spin–orbit coupling and by correlation, which are left out, so their figures are only a rough guide.", "Densities of states are of both spins, and are converged to about 5%, except beside narrow peaks and in dips. Those at the Fermi level are averaged over about 0.1 eV, so beside a steep edge they take in its tail.", "The rest of the states lies in shells that aren't named, such as most elements' outer s, or in no orbital, as between the atoms. Most metals' empty p shells aren't projected on, so their neighbours' counts and shares take in part of that weight.", "The d shell of Pu is wide enough to take in part of the neighbours' states, so its weight in the filled states and at the Fermi level can be too high.", "The remaining notes are on the crystal's structure and ground state.", "A partly filled 5f shell has several states in r²SCAN, and a calculation can end in one that is up to 0.1 eV per atom above the lowest, with another gap and another ranking of the magnetic orders. In our tests, r²SCAN's volumes for metals with moments on plutonium ran from 6% too small to 10% too large.", "The ground state's moments on plutonium are the spins alone, without the orbital moments that spin–orbit coupling brings. The real moments on plutonium, and their order, may be quite different, and in many such metals they vanish.", "DFT can miss strong correlation in the 5f bands of plutonium, so the real states at the Fermi level may be quite different.", "r²SCAN can give a metal moments that are too large, or that the real one lacks, and can choose the wrong order."], "caution": "The crystal's structure or ground state is in some doubt; see the notes after the results.", "structure": {"cell": {"a": 6.196, "c": 28.022}, "sites": [["Pu", "6c", 0, 0, 0.1306], ["Pu", "6c", 0, 0, 0.2877], ["Ga", "18h", 0.144, 0.856, 0.4573], ["Ga", "18h", 0.1631, 0.8369, 0.0419]], "relaxed_in": "r²SCAN", "starting_structure": "a calculated one from the Materials Project"}, "values": {"filled_shells": {"Pu 6d": {"electrons_per_atom": 2.8, "centre_eV": -2.91, "lower_mark_eV": -7.2, "upper_mark_eV": -0.6}, "Pu 5f": {"electrons_per_atom": 5.3, "centre_eV": -0.97, "lower_mark_eV": -1.7, "upper_mark_eV": -0.3}, "Ga 4s": {"electrons_per_atom": 1.0, "centre_eV": -5.82, "lower_mark_eV": -9.3, "upper_mark_eV": -2.5}, "Ga 4p": {"electrons_per_atom": 1.8, "centre_eV": -2.94, "lower_mark_eV": -7.8, "upper_mark_eV": -0.6}}, "states_at_the_fermi_level_per_eV_per_atom": 0.58, "mean_states_per_eV_per_atom_in_ranges_from_the_fermi_level": {"−1.5 to 0 eV": 1.24, "−0.3 to 0 eV": 0.82, "0 to 0.3 eV": 0.8, "0 to 1.5 eV": 0.59}, "shares_at_the_fermi_level_percent": {"Pu 5f": 63, "Ga 4p": 21, "Pu 6d": 13, "Ga 4s": 3, "the rest": 1}, "states_at_the_fermi_level_per_eV_per_atom_of_its_element": {"Pu 6d": 0.29, "Pu 5f": 1.44, "Ga 4s": 0.021, "Ga 4p": 0.16}}, "ground_state": {"method": "r²SCAN", "program": "our DFT code", "energy_above_hull_meV_per_atom": 8, "magnetic_order": "antiferromagnetic"}, "notes_on_the_results": {"notes": ["Within 1.5 eV of the Fermi level the density of states, per eV and atom and averaged over about 0.1 eV, is highest (1.68) at −1.30 eV. It stays above half of that from −1.78 to −0.18 eV, which reaches beyond those 1.5 eV. Within 1.5 eV of the Fermi level it is lowest (0.40) at +1.10 eV.", "The remaining notes are on the crystal's structure and ground state.", "The crystal lies 8 meV per atom above another structure of this formula, one from the Materials Project in space group P6_3/mmc.", "In its magnetic order, a distortion strains the crystal by up to 1.1% and shifts atoms by up to 0.06 Å, which is averaged out in the structure that is given."]}, "run_times": {"this_property": ["Our DFT code, r²SCAN single point with density of states (32 atoms, 144 k-points, 847-point k-mesh for the density of states, spin-polarised): 19 min on 16 vCPUs (AMD EPYC)."]}}